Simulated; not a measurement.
{"material": "amorphous Sr₀.₈Hf₀.₂O₁.₂ on InGaP₂", "family": "amorphous insulators on silicon, germanium and other cubic channels", "design": {"channel": "InGaP2", "host": "Sr", "guest": "Hf", "share": 0.2, "nitrogen": 0}, "what": "one cell of amorphous Sr₀.₈Hf₀.₂O₁.₂", "formula": "Hf9Sr36O54", "method": "Quenched from the melt with the learned potential PET-MAD, which also gave the vibrations, and relaxed with its cell in r²SCAN (our DFT code). The gap with vibrations is from one snapshot, so its difference from the gap at rest is noisy. A gap is at Γ. It passes over one filled level for every 20 anions, and up to as many empty ones that are spread over fewer than ten atoms. The optical permittivity is from r²SCAN in VASP.", "check_against_measurements": {"summary": "This method failed its check, against internal photoemission from one group on 12 channels and photoemission from seven groups on silicon. Between channels, a change in the insulator's conduction edge over the channel's valence edge was 0.68 eV off (root mean square), where 0.5 was allowed and predicting no change gives 0.70. A change of insulator was 0.69 eV off for electrons, against 0.64, and 0.87 for holes, against 0.92. Without silica, both were about twice as far off as predicting no change. Against internal photoemission, the conduction edges of insulators other than silica lay 0.5 eV too low on silicon, on average, and 0.5 eV too high on germanium. Barriers for holes were 0.7 eV too high on average, and Al₂O₃'s and HfO₂'s on silicon 0.9 to 2.3 eV too high. Nine of the alloy channels weren't compared, SiGe among them. The channel's gap, which the barrier for electrons subtracts, is unchecked, as are the density, the permittivity and the bonds.", "properties": {}}, "caveats": ["By our own rule, a cell is partly crystallised if its cations' strongest Bragg peak is over half a perfect crystal's. Glassy ones have 0.15 to 0.4 of it, and some lie between.", "The hybrid's gaps of these glasses can miss those of real films by about 2 eV either way. Silica's is 9.9 eV against a measured 8.9 (Afanas'ev and Stesmans, 2000)."], "quench_ps": 13.8, "partly_crystallised": false, "gap_ev": {"r2scan": 3.095, "hse06": 4.038, "dielectric_dependent_pbe0": 5.168, "dielectric_dependent_pbe0_with_vibrations": 4.938}, "cations": {"Hf": {"anions_around": 5.222, "median_bond_angstrom": 2.056}, "Sr": {"anions_around": 5.444, "median_bond_angstrom": 2.517}}, "largest_force_left_ev_angstrom": 0.05, "structure_from_learned_potential": {"lattice_angstrom": [[12.197, 0.0, 0.0], [0.0, 12.197, 0.0], [0.0, 0.0, 12.197]], "sites_fractional": [["Hf", 0.8042, 0.341, 0.5843], ["O", 0.1764, 0.3157, 0.6346], ["O", 0.2798, 0.9745, 0.8261], ["Sr", 0.0888, 0.6534, 0.7865], ["Sr", 0.1095, 0.7216, 0.4872], ["Sr", 0.7428, 0.4218, 0.2633], ["Sr", 0.0362, 0.1686, 0.5928], ["Sr", 0.7989, 0.5628, 0.7816], ["O", 0.1999, 0.2698, 0.8704], ["O", 0.895, 0.4964, 0.1617], ["O", 0.9995, 0.5835, 0.4064], ["Sr", 0.637, 0.1592, 0.3913], ["O", 0.8857, 0.2476, 0.7006], ["Sr", 0.1014, 0.1639, 0.0033], ["O", 0.2046, 0.4962, 0.7963], ["Sr", 0.366, 0.7976, 0.8118], ["Sr", 0.2867, 0.6008, 0.3001], ["O", 0.0218, 0.8199, 0.1083], ["Hf", 0.0743, 0.8826, 0.2469], ["Sr", 0.0212, 0.3669, 0.7922], ["O", 0.7716, 0.9317, 0.8199], ["O", 0.2724, 0.2529, 0.1273], ["Sr", 0.0541, 0.4294, 0.4957], ["O", 0.4161, 0.3977, 0.9042], ["Sr", 0.9051, 0.9435, 0.4616], ["Hf", 0.4172, 0.2557, 0.2264], ["Sr", 0.1731, 0.8898, 0.9887], ["O", 0.3321, 0.3937, 0.2868], ["Sr", 0.9471, 0.2035, 0.2986], ["Hf", 0.1756, 0.3543, 0.2136], ["Hf", 0.2843, 0.3562, 0.757], ["O", 0.2075, 0.9707, 0.1787], ["Sr", 0.5158, 0.5352, 0.8022], ["O", 0.9068, 0.4727, 0.6399], ["Hf", 0.3323, 0.6072, 0.5957], ["Hf", 0.8583, 0.8277, 0.7239], ["O", 0.0223, 0.0006, 0.9077], ["Sr", 0.3729, 0.1994, 0.9443], ["O", 0.9115, 0.9885, 0.6551], ["O", 0.9139, 0.2767, 0.4785], ["Sr", 0.0137, 0.6313, 0.225], ["O", 0.6606, 0.5978, 0.167], ["O", 0.172, 0.7669, 0.3057], ["O", 0.6199, 0.6267, 0.9412], ["O", 0.9369, 0.811, 0.3269], ["Sr", 0.6651, 0.1981, 0.0846], ["Sr", 0.8002, 0.6271, 0.0375], ["Sr", 0.3589, 0.0559, 0.6658], ["O", 0.6508, 0.1426, 0.8892], ["O", 0.4693, 0.8451, 0.9909], ["Sr", 0.5824, 0.5187, 0.5432], ["Sr", 0.7053, 0.0415, 0.634], ["Sr", 0.4092, 0.9454, 0.1568], ["O", 0.1691, 0.5102, 0.1682], ["O", 0.217, 0.7187, 0.9141], ["Sr", 0.2165, 0.0838, 0.3675], ["Sr", 0.838, 0.6258, 0.4993], ["O", 0.738, 0.442, 0.4627], ["O", 0.1419, 0.2838, 0.3605], ["O", 0.6746, 0.2278, 0.5778], ["O", 0.4712, 0.1347, 0.1204], ["O", 0.0304, 0.0252, 0.331], ["O", 0.4103, 0.1774, 0.3672], ["O", 0.7439, 0.3749, 0.0429], ["O", 0.9043, 0.7368, 0.8516], ["O", 0.7477, 0.7326, 0.6572], ["Sr", 0.1127, 0.9324, 0.7141], ["O", 0.9309, 0.4923, 0.9221], ["Sr", 0.8802, 0.8825, 0.9879], ["Hf", 0.5604, 0.7308, 0.0683], ["O", 0.185, 0.0373, 0.5588], ["Sr", 0.5914, 0.957, 0.8762], ["O", 0.3971, 0.2285, 0.7396], ["Sr", 0.7208, 0.8281, 0.2859], ["O", 0.466, 0.6729, 0.682], ["O", 0.5305, 0.807, 0.2211], ["O", 0.6668, 0.4435, 0.7026], ["Sr", 0.5554, 0.4637, 0.0567], ["O", 0.531, 0.9555, 0.6853], ["O", 0.7624, 0.2084, 0.2539], ["Sr", 0.5745, 0.7981, 0.5654], ["O", 0.9443, 0.2539, 0.9435], ["O", 0.709, 0.976, 0.4457], ["O", 0.7134, 0.8106, 0.0742], ["O", 0.234, 0.7277, 0.6524], ["Sr", 0.2715, 0.5469, 0.9914], ["O", 0.5555, 0.3366, 0.213], ["O", 0.6682, 0.6904, 0.4251], ["Hf", 0.9062, 0.3832, 0.0403], ["O", 0.0327, 0.3014, 0.1436], ["O", 0.4332, 0.6167, 0.1086], ["Sr", 0.5348, 0.6304, 0.3033], ["O", 0.9887, 0.776, 0.6316], ["O", 0.4206, 0.6406, 0.4628], ["Sr", 0.5863, 0.2707, 0.7557], ["O", 0.3926, 0.4526, 0.64], ["Sr", 0.3099, 0.3432, 0.4798], ["Sr", 0.8606, 0.1136, 0.8373], ["O", 0.2238, 0.5386, 0.4881]]}, "structure_after_r2scan": {"lattice_angstrom": [[12.345, 0.243, -0.053], [0.243, 12.002, -0.263], [-0.053, -0.263, 12.115]], "sites_fractional": [["Hf", 0.8103, 0.3293, 0.5586], ["O", 0.1654, 0.3377, 0.6265], ["O", 0.315, 0.0031, 0.9405], ["Sr", 0.0935, 0.6567, 0.7993], ["Sr", 0.0673, 0.7255, 0.4839], ["Sr", 0.7989, 0.4589, 0.2817], ["Sr", 0.0637, 0.1842, 0.5352], ["Sr", 0.7736, 0.5636, 0.7811], ["O", 0.2483, 0.2241, 0.829], ["O", 0.9263, 0.5014, 0.1371], ["O", 0.953, 0.5759, 0.3883], ["Sr", 0.6198, 0.1428, 0.3988], ["O", 0.9157, 0.2309, 0.6559], ["Sr", 0.1456, 0.1532, 0.9735], ["O", 0.1758, 0.4738, 0.8343], ["Sr", 0.3597, 0.8309, 0.8161], ["Sr", 0.2868, 0.6138, 0.3103], ["O", 0.0116, 0.8353, 0.1241], ["Hf", 0.0699, 0.8968, 0.2669], ["Sr", 0.011, 0.3707, 0.7715], ["O", 0.7741, 0.9546, 0.8331], ["O", 0.2944, 0.2639, 0.1217], ["Sr", 0.0508, 0.4409, 0.4852], ["O", 0.4096, 0.394, 0.8753], ["Sr", 0.864, 0.9937, 0.4419], ["Hf", 0.4295, 0.2621, 0.2315], ["Sr", 0.1596, 0.8829, 0.0024], ["O", 0.342, 0.4033, 0.2934], ["Sr", 0.9372, 0.191, 0.2594], ["Hf", 0.1884, 0.3555, 0.2158], ["Hf", 0.285, 0.3648, 0.7556], ["O", 0.2041, 0.9681, 0.1942], ["Sr", 0.4885, 0.5713, 0.8225], ["O", 0.8874, 0.4633, 0.6297], ["Hf", 0.3193, 0.6375, 0.5904], ["Hf", 0.8517, 0.8259, 0.7348], ["O", 0.0409, 0.9829, 0.8753], ["Sr", 0.405, 0.1936, 0.9586], ["O", 0.8953, 0.9624, 0.6431], ["O", 0.9059, 0.2902, 0.431], ["Sr", 0.0202, 0.6419, 0.2232], ["O", 0.6867, 0.5877, 0.167], ["O", 0.1621, 0.7719, 0.3189], ["O", 0.6496, 0.6079, 0.9381], ["O", 0.9413, 0.8334, 0.3524], ["Sr", 0.6709, 0.1649, 0.1124], ["Sr", 0.8253, 0.6331, 0.0298], ["Sr", 0.3385, 0.0882, 0.6928], ["O", 0.5992, 0.1708, 0.914], ["O", 0.4894, 0.8136, 0.9655], ["Sr", 0.5629, 0.5202, 0.5474], ["Sr", 0.6816, 0.0321, 0.6507], ["Sr", 0.3986, 0.9382, 0.1212], ["O", 0.1748, 0.5134, 0.1753], ["O", 0.2349, 0.7173, 0.9214], ["Sr", 0.2423, 0.0787, 0.3662], ["Sr", 0.8152, 0.6289, 0.5162], ["O", 0.7185, 0.4365, 0.4649], ["O", 0.1548, 0.2883, 0.3618], ["O", 0.6881, 0.2184, 0.5812], ["O", 0.4806, 0.1192, 0.1427], ["O", 0.0404, 0.046, 0.3552], ["O", 0.4171, 0.1884, 0.3725], ["O", 0.809, 0.303, 0.1166], ["O", 0.8977, 0.742, 0.8715], ["O", 0.7289, 0.7496, 0.6708], ["Sr", 0.0938, 0.9247, 0.6823], ["O", 0.8817, 0.4622, 0.9138], ["Sr", 0.8705, 0.9004, 0.0022], ["Hf", 0.5767, 0.7153, 0.0614], ["O", 0.1984, 0.0398, 0.5646], ["Sr", 0.5905, 0.9631, 0.8923], ["O", 0.3971, 0.2641, 0.6554], ["Sr", 0.6994, 0.834, 0.2891], ["O", 0.4472, 0.6997, 0.6811], ["O", 0.5217, 0.7879, 0.2095], ["O", 0.6237, 0.4665, 0.7181], ["Sr", 0.6083, 0.4419, 0.0453], ["O", 0.5072, 0.9685, 0.7118], ["O", 0.7701, 0.0838, 0.2708], ["Sr", 0.5574, 0.8071, 0.5582], ["O", 0.9811, 0.2459, 0.9196], ["O", 0.6642, 0.9609, 0.467], ["O", 0.7143, 0.814, 0.0755], ["O", 0.2129, 0.7537, 0.659], ["Sr", 0.2841, 0.5376, 0.0008], ["O", 0.5708, 0.3272, 0.2097], ["O", 0.6549, 0.6854, 0.4231], ["Hf", 0.9297, 0.3631, 0.0377], ["O", 0.0596, 0.2913, 0.1319], ["O", 0.4664, 0.5857, 0.0791], ["Sr", 0.539, 0.6032, 0.2899], ["O", 0.9705, 0.738, 0.6524], ["O", 0.4164, 0.644, 0.4583], ["Sr", 0.567, 0.2867, 0.7469], ["O", 0.3569, 0.4916, 0.6534], ["Sr", 0.3157, 0.3497, 0.4901], ["Sr", 0.8951, 0.1097, 0.8055], ["O", 0.2029, 0.5695, 0.4823]]}, "run_times": ["r²SCAN and HSE06 on the channel's crystal in our DFT code (8 atoms): 85 s on 16 vCPUs (Intel Xeon).", "melt, quench and vibrations of the glass with PET-MAD, 6 runs (99 atoms): 2,639 to 2,759 s each on 4 vCPUs (AMD EPYC).", "r²SCAN relaxation of the glass in our DFT code, 6 runs (99 atoms): 403 to 711 s each on 16 vCPUs (AMD EPYC).", "levels of the glass in our DFT code, once with HSE06 and twice with dielectric-dependent PBE0, 6 runs (99 atoms): 349 to 619 s each on 16 vCPUs (AMD EPYC).", "melt and quench of the insulator on the channel with PET-MAD, 10 runs (232 atoms): 530 to 2,420 s each on 16 vCPUs (AMD EPYC, Intel Xeon).", "r²SCAN relaxation of the stack in our DFT code, 10 runs (232 atoms): 257 to 887 s each on 16 vCPUs (AMD EPYC, Intel Xeon)."]}